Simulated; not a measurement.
{"formula": "Ba2ScWO6", "space_group": "C2/m", "property": "magnetic ground state among collinear orders", "method": {"name": "r²SCAN+U (U = 3 eV on W)", "program": "dft", "known_error": "On oxides and halides with a U in our tests, it told rightly whether a magnet has a net moment or is an antiferromagnet in 158 of 184, missed measured ordered moments by 0.3 μB on average, and gave an order to 10 of 11 that really have none. Its competing phases and elements may have used any of our builds. Put on one zero, their energies agreed within 0.13 meV per atom in nine of ten, but about one magnetic run in fifty ended in another state."}, "notes": ["The moments are spins alone, and a site's is that within a sphere whose radius is about 0.4 of its atom's shortest bond. That holds only a third to three quarters of a 4d or 5d ion's spin.", "A label such as W1 counts that element's sites, in the structure's order.", "The values with spin–orbit coupling rest on a further run, with no atom moved and the spins started along c. All the others leave it out.", "The gap in r²SCAN+U may be too narrow, but a U on Mo or W can also open a gap in a crystal that is really a metal.", "The magnetic orders were compared without spin–orbit coupling, which is strong on W, and can change which is lowest.", "A U can give moments to a compound with one d electron that really has none, as it does the metal SrVO₃, and VO₂, whose ions really pair.", "With a U, an order of the d orbitals can distort a crystal far more than it really does."], "caution": "Some of these results are doubtful; see the notes after them.", "values": {"magnetic_order": "antiferromagnetic", "kind_of_order_is_decided_in_this_method": true, "net_moment_μB_per_formula_unit": 0.0, "site_moments_μB": {"W1": [0.42, -0.42], "W2": [0.37, -0.37]}, "with_spin_orbit": {"sizes_of_spin_moments_μB": {"W": 0.38}}, "without_it_on_the_same_k_points": {"sizes_of_spin_moments_μB": {"W": 0.4}}, "list_of_orders": [{"order": "spins opposed in all of the W–W pairs at 5.88 Å and none at 5.92 Å", "energy_meV_per_magnetic_atom": -12.0}, {"order": "the ground state's order (spins opposed in 2/3 of the W–W pairs at 5.88 Å and 2/3 at 5.92 Å)", "energy_meV_per_magnetic_atom": -9.0}, {"order": "spins opposed in half of the W–W pairs at 5.88 Å and 2/3 at 5.92 Å", "energy_meV_per_magnetic_atom": -7.0}, {"order": "spins opposed in half of the W–W pairs at 5.88 Å and 1/3 at 5.92 Å", "energy_meV_per_magnetic_atom": -6.9}, {"order": "parallel spins", "energy_meV_per_magnetic_atom": 0}]}, "structure": {"cell": {"a": 10.175, "b": 5.934, "c": 10.236, "beta": 110.06}, "sites": [["Ba", "4i", 0.1291, 0, 0.392], ["Ba", "4i", 0.2841, 0, 0.8444], ["Sc", "4i", 0.4051, 0, 0.2174], ["W", "2a", 0, 0, 0], ["W", "2d", 0, 0.5, 0.5], ["O", "4i", 0.1873, 0, 0.1293], ["O", "4i", 0.389, 0, 0.6271], ["O", "8j", 0.0549, 0.2417, 0.8898], ["O", "8j", 0.1197, 0.2682, 0.6202]], "relaxed_in": "r²SCAN+U (U = 3 eV on W)", "starting_structure": "a calculated one from the Alexandria database"}, "ground_state": {"method": "r²SCAN+U", "program": "dft", "energy_above_hull_meV_per_atom": 83}, "notes_on_the_results": {"notes": ["By their coarse meshes of k-points, the list's energies can be several meV off.", "The crystal's relaxation began in space group R-3m with 20 atoms in the primitive cell, and didn't keep that symmetry.", "Another structure of this formula, one from Alexandria in space group R-3m, lies 69 meV per atom below the crystal.", "The lowest calculated mixture of competing phases rests on the fitted energy of W, with which that metal's compounds are usually off by 0.1 eV for each of its atoms, and seldom by over 0.3. Alloys and other metal-rich compounds of W are left out in r²SCAN+U, and one of them might lower the mixture.", "Spins are parallel out to 5.85 Å, and opposed in all of the W1–W1 pairs at 5.89 Å and in all of the W2–W2 pairs at 5.89 Å. The spins form alternating (1 0 −1) layers, 4.2 Å apart.", "This is the lowest state found from eight collinear starts. The list's distances and energies, per W, are from rougher runs with fewer k-points, on the structure to which parallel spins first relaxed. With the two compared states relaxed and with the full k-points, this state lies 7.1 meV per W below parallel spins. The order that is lowest in the list ends 1.5 meV per W above this one. The list leaves out further states, from −6.3 up.", "Parallel spins gain 18.2 meV per W by a distortion that changes the crystal's symmetry, to which an opposed order led, and the comparison allows for that.", "The electrons with a U may settle in several states, and this is the lowest that a search found in this cell. The orbitals with a U have less symmetry than the starting structure, and the atoms were free to follow."]}}